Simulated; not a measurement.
{"formula": "Tb6Ni2Ga", "space_group": "Immm", "property": "Bader charges", "method": {"name": "r²SCAN, with Bader's analysis of the density", "program": "our DFT code", "known_error": "In our tests on ten compounds of lanthanides with 4f in the core, our DFT code's charge on the lanthanide was 0.03 to 0.08 e higher than VASP's, and no other element's differed by more."}, "notes": ["Sites are numbered by element in the order of the structure's list, and are given only where an element's atoms differ by 0.05 e or more.", "A Bader charge is not an oxidation state: in a salt it's usually smaller, and in an alloy it also counts how the atoms share the space.", "Our own script averages the atoms' charges, and gives any maximum of the density on a bond between two like atoms of a non-metal or metalloid to those atoms.", "Electrons between the atoms, as in an electride, count as an atom's unless the density has a maximum there.", "The remaining notes are on the crystal's structure and ground state.", "Tb is calculated as trivalent, with its 4f electrons held in the core, so their moment and levels are left out. Its PAW file is pslibrary's, regenerated with an added f projector that was set by agreement with VASP."], "structure": {"cell": {"a": 9.224, "b": 9.658, "c": 9.921}, "sites": [["Tb", "8l", 0, 0.3045, 0.2334], ["Tb", "8m", 0.1926, 0, 0.1726], ["Tb", "8n", 0.287, 0.3209, 0], ["Ni", "4g", 0, 0.1499, 0], ["Ni", "4i", 0, 0, 0.3775], ["Ga", "2b", 0, 0.5, 0.5], ["Ga", "2d", 0.5, 0, 0.5]], "relaxed_in": "r²SCAN", "starting_structure": "a calculated one from the Materials Project"}, "values": {"mean_charges_e": {"Tb": 0.92, "Ni": -1.75, "Ga": -2.02}, "charges_of_unlike_sites_e": {"Tb1": 0.72, "Tb2": 1.0, "Tb3": 1.04, "Ga1": -2.15, "Ga2": -1.9}, "mean_basin_volumes_Å3": {"Tb": 23.1, "Ni": 23.8, "Ga": 35.1}}, "ground_state": {"method": "r²SCAN", "program": "our DFT code", "energy_above_hull_meV_per_atom": 6, "magnetic_order_without_4f_moments": "none"}, "run_times": {"this_property": ["Our DFT code, r²SCAN single point with Bader charges (18 atoms, 6×6×6 k-mesh): 39 s on 16 vCPUs (AMD EPYC)."]}}